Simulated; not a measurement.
{"title": "SiH₄(g) → SiH₃* + H*, at the two atoms of one dimer (bare Si and bare C) on Si(001)-2×1", "sort": "dissociative adsorption", "process": "epitaxy on Si from the vapour, or its doping, pretreatment or contamination", "equation": "SiH₄(g) → SiH₃* + H*", "surface": "Si(001)-2×1: rows of dimers, eight to a cell. It is clean. The site is the two atoms of one dimer (Si and C), which are bare. In the equation, * marks a group on the surface.", "molecules": ["silane"], "series": [{"series": "dissociative adsorption, as the site's atoms change (reaction: SiH₄(g) → SiH₃* + H*; crystal: Si; face: (001)-2×1; cover of the other sites: none; site: the two atoms of one dimer)", "what_changes": "the site's atoms", "here": "at the two atoms of one dimer (bare Si and bare C)"}, {"series": "dissociative adsorption, as the reaction changes (crystal: Si; face: (001)-2×1; cover of the other sites: none; at the two atoms of one dimer (bare Si and bare C))", "what_changes": "the reaction", "here": "SiH₄(g) → SiH₃* + H*"}], "method": {"slab": "The slab has 7 atomic layers, and was built at the bulk's r²SCAN+rVV10 lattice constants. Its lowest two layers are held, as is the underside's ending of H. The top's reconstruction and cover were chosen, and weren't tested against others. For this record DFT relaxed all but the 64 held atoms of the slab's 144 (Si₁₁₁CH₃₂), in a periodic cell of 15.37 by 15.37 Å at 90° (2.36 nm²) that is 25 Å high.", "dft": "Plane-wave PAW DFT in our DFT code, with a cutoff of 510 eV (around which the plane waves fade out), the single k-point (0.25, 0.25), Gaussian smearing of 0.02 eV and a dipole correction. Each gas is one molecule in a box, at the same cutoff. Structures were converged on r²SCAN+rVV10's own forces, to 0.03 eV/Å unless a doubt says otherwise, by our optimiser, in which a learned potential only chooses the next point. Each energy is then a single point with a search for lower electronic states, magnetic ones included. The values in HSE06-D3(BJ), rev-vdW-DF2 and RPBE are such single points on r²SCAN+rVV10's structures, and not those methods' own minima or saddles. RPBE has no dispersion term, so can put a state that dispersion binds, as it does a large adsorbed molecule, far too high.", "search": "Paths were searched with the potential PET-MAD (PET-MAD-S 1.6, learned from r²SCAN without spin), with D3(BJ) added. From 2 choices of reacting atoms it relaxed 285 poses with the bonds half made, tried to climb from 5 of them to saddles, and drove the bonds from 30 other starts, and found 30 paths, repeats included. The choices were of these sorts: SiH₃ goes to the Si atom and H to the C atom; SiH₃ goes to the C atom and H to the Si atom. Some of those tries were on this slab with its other bare atoms of group IV capped by H, since the potential can let them catch the fragments. A saddle from there was only a first guess on the bare slab. 3 of the lowest paths were then tried in DFT. The record gives one that runs downhill from the gas if there is one, and otherwise the lowest, preferring those without side reactions. Each saddle has a negative curvature in DFT, and was followed down on both sides. A lower path, or another reaction altogether, may exist. Any barrier between the gas and the path's start wasn't searched for in DFT.", "zero_point_terms": "They are harmonic, from the vibrations of 11 atoms at and around the reacting bonds, with all the others held. Each is for r²SCAN+rVV10's own states, and needn't suit a method whose value is between others.", "warnings": "The optimiser's points go through the program's interface for dynamics, which can warn of a trajectory's energy whenever the search jumps to an unrelated structure. A real change of electronic state at a given structure shows against its single point, and is then listed as a doubt."}, "known_errors": ["This sort of step missed our check against measurements. Against 3 measured activation energies of hydrides' and HCl's sticking on Si(001) and Ge(001), with zero-point terms added and the lowest of our mechanisms for each, r²SCAN+rVV10 was off by 0.33 eV on average (98% of their mean size), and too low in each. On the same structures the error was 0.26 eV (77%) in HSE06-D3(BJ), 0.21 eV (62%) in rev-vdW-DF2, 0.19 eV (57%) in RPBE. An apparent activation energy of sticking is only a rough measure of the saddle's energy from the gas.", "In 94 random steps of this kind, a second search with two to four times the tries found a path more than 0.1 eV lower, or one with no barrier, in 6, where barriers averaged 1.0 eV. Six slower ones hadn't ended, and neither search can find a mechanism that wasn't among its routes.", "On our structures, mostly of non-metals, VASP's single points repeated 133 of r²SCAN+rVV10's barriers to 0.008 eV on average (1% of their mean size), and 159 reaction energies to 0.012 eV (1%). A finer k-mesh moved such values by under 0.01 eV on average (under 1%), and by 0.17 eV at most.", "Energies are electronic ones, extrapolated to no smearing, with no zero-point, thermal or entropy terms and no spin–orbit coupling. They hold for this slab and coverage, and the slab's size wasn't varied for this case."], "doubts": ["Some of these results are doubtful; see the notes after them."], "reacting_bonds": {"site_and_mechanism": "SiH₃ goes to the C atom and H to the Si atom", "bonds_to_form": ["Si145–C12", "H146–Si11"], "bonds_to_break": ["Si145–H146"]}, "outcome": "One saddle was found on the path.", "values": [{"quantity": "barrier", "definition": "The energy of the saddle less that of the path's start.", "eV": {"r²SCAN+rVV10": 0.08, "HSE06-D3(BJ)": 0.04, "rev-vdW-DF2": 0.11, "RPBE": 0.16}, "agreement": "The slab's 3 methods with dispersion span 0.07 eV.", "zero_point_term_to_add_eV": {"r²SCAN+rVV10": 0.01}}, {"quantity": "saddle's energy from the gas", "definition": "The energy of the saddle less that of the reactants apart. It's negative where the saddle lies below the gas's level.", "eV": {"r²SCAN+rVV10": -0.23, "HSE06-D3(BJ)": -0.4, "rev-vdW-DF2": -0.14, "RPBE": 0.29}, "agreement": "The slab's 3 methods with dispersion agree on the sign, and span 0.26 eV, or 113% of r²SCAN+rVV10's value. RPBE, without dispersion, has the opposite sign to r²SCAN+rVV10.", "zero_point_term_to_add_eV": {"r²SCAN+rVV10": 0.04}}, {"quantity": "reverse barrier", "definition": "The energy of the saddle less that of the path's end.", "eV": {"r²SCAN+rVV10": 1.98, "HSE06-D3(BJ)": 2.02, "rev-vdW-DF2": 1.91, "RPBE": 1.81}, "agreement": "The slab's 3 methods with dispersion span 0.11 eV, or 6% of r²SCAN+rVV10's value.", "zero_point_term_to_add_eV": {"r²SCAN+rVV10": -0.03}}, {"quantity": "largest rise", "definition": "Each method's own largest rise from one state to a later one, between the reactants and the products, among the states that it calculated. In r²SCAN+rVV10 it's from the path's start to the saddle.", "eV": {"r²SCAN+rVV10": 0.08, "HSE06-D3(BJ)": 0.04, "rev-vdW-DF2": 0.11, "RPBE": 0.29}, "agreement": "The slab's 3 methods with dispersion span 0.07 eV.", "zero_point_term_to_add_eV": {"r²SCAN+rVV10": 0.01}}, {"quantity": "adsorption energy", "definition": "The energy of the path's start less that of the reactants apart. It's negative where the gas binds, before it reacts. Only places near the reacting sites were searched.", "eV": {"r²SCAN+rVV10": -0.31, "HSE06-D3(BJ)": -0.43, "rev-vdW-DF2": -0.25, "RPBE": 0.12}, "agreement": "The slab's 3 methods with dispersion agree on the sign, and span 0.18 eV, or 58% of r²SCAN+rVV10's value. RPBE, without dispersion, has the opposite sign to r²SCAN+rVV10.", "zero_point_term_to_add_eV": {"r²SCAN+rVV10": 0.04}}, {"quantity": "reaction energy", "definition": "The energy of the path's end less that of the reactants apart. It's negative where the step releases energy. The product is the minimum in which this path ends, and may not be the lowest.", "eV": {"r²SCAN+rVV10": -2.21, "HSE06-D3(BJ)": -2.41, "rev-vdW-DF2": -2.04, "RPBE": -1.52}, "agreement": "The slab's 3 methods with dispersion agree on the sign, and span 0.37 eV, or 17% of r²SCAN+rVV10's value. RPBE, without dispersion, has the same sign as r²SCAN+rVV10.", "zero_point_term_to_add_eV": {"r²SCAN+rVV10": 0.07}}, {"quantity": "reaction energy to the lowest product found", "definition": "The same equation's energy, to the lowest product of a separate search over sites and conformers, which a learned potential proposed and DFT relaxed. No path to that product was calculated. This case's series take this value. Its route or site, before it relaxed: SiH₃ goes to the Si atom and H to the C atom. In it Si11 is bonded to C12, Si145, Si23 and Si27; C12 is bonded to H146, Si24, Si28 and Si11; Si145 is bonded to H147, H148, H149 and Si11; H146 is bonded to C12.", "eV": {"r²SCAN+rVV10": -2.38, "HSE06-D3(BJ)": -2.56, "rev-vdW-DF2": -2.18, "RPBE": -1.84}, "agreement": "The slab's 3 methods with dispersion agree on the sign, and span 0.38 eV, or 16% of r²SCAN+rVV10's value. RPBE, without dispersion, has the same sign as r²SCAN+rVV10."}], "rate_constants": {"about": "log₁₀ of rates in s⁻¹ over one saddle at one site, by harmonic transition-state theory. Each takes its method's energies, and r²SCAN+rVV10's quantum vibrations of the atoms that the zero-point terms cover, with those under 50 cm⁻¹ raised to that. The spread is that of the methods with dispersion. It isn't the whole error, since tunnelling, other paths, anharmonic motion and the other atoms' entropy are left out. None is given where a barrier is too low for the theory, or from a molecule that the method binds by under 3kT. They haven't been checked against measurements, and aren't rates of growth or etching.", "tables": [{"of": "From the gas over the saddle. It's for a free site and an ideal gas at 1 Torr, and holds while adsorbed molecules mostly desorb again. None is given where they would mostly fill the site.", "rates": [{"celsius": 400, "log10_per_second": {"r²SCAN+rVV10": 3.8, "HSE06-D3(BJ)": null, "rev-vdW-DF2": 3.1, "RPBE": -0.1}}, {"celsius": 600, "log10_per_second": {"r²SCAN+rVV10": 3.6, "HSE06-D3(BJ)": 4.5, "rev-vdW-DF2": 3.0, "RPBE": 0.6}, "spread_in_decades": 1.5}, {"celsius": 800, "log10_per_second": {"r²SCAN+rVV10": 3.5, "HSE06-D3(BJ)": 4.2, "rev-vdW-DF2": 3.0, "RPBE": 1.0}, "spread_in_decades": 1.2}, {"celsius": 1000, "log10_per_second": {"r²SCAN+rVV10": 3.4, "HSE06-D3(BJ)": 4.1, "rev-vdW-DF2": 3.1, "RPBE": 1.4}, "spread_in_decades": 1.0}]}, {"of": "From the path's start over the saddle. The molecule can desorb instead, so this doesn't rank gases by how readily they react.", "rates": [{"celsius": 400, "log10_per_second": {"r²SCAN+rVV10": 11.0, "HSE06-D3(BJ)": 11.3, "rev-vdW-DF2": 10.8, "RPBE": null}, "spread_in_decades": 0.5}, {"celsius": 600, "log10_per_second": {"r²SCAN+rVV10": 11.2, "HSE06-D3(BJ)": 11.4, "rev-vdW-DF2": null, "RPBE": null}}, {"celsius": 800, "log10_per_second": {"r²SCAN+rVV10": null, "HSE06-D3(BJ)": 11.4, "rev-vdW-DF2": null, "RPBE": null}}, {"celsius": 1000, "log10_per_second": {"r²SCAN+rVV10": null, "HSE06-D3(BJ)": 11.5, "rev-vdW-DF2": null, "RPBE": null}}]}, {"of": "Backwards from the path's end over the saddle.", "rates": [{"celsius": 400, "log10_per_second": {"r²SCAN+rVV10": -2.0, "HSE06-D3(BJ)": -2.3, "rev-vdW-DF2": -1.4, "RPBE": -0.7}, "spread_in_decades": 0.9}, {"celsius": 600, "log10_per_second": {"r²SCAN+rVV10": 1.4, "HSE06-D3(BJ)": 1.2, "rev-vdW-DF2": 1.8, "RPBE": 2.4}, "spread_in_decades": 0.6}, {"celsius": 800, "log10_per_second": {"r²SCAN+rVV10": 3.5, "HSE06-D3(BJ)": 3.3, "rev-vdW-DF2": 3.8, "RPBE": 4.3}, "spread_in_decades": 0.5}, {"celsius": 1000, "log10_per_second": {"r²SCAN+rVV10": 4.9, "HSE06-D3(BJ)": 4.8, "rev-vdW-DF2": 5.2, "RPBE": 5.6}, "spread_in_decades": 0.4}]}]}, "notes": ["HSE06-D3(BJ)'s values are less sure, since the program warned of the surface before the step, the path's start, the saddle and the path's end (dispersion reference change)."], "states": {"about": "All of these are r²SCAN+rVV10's, unless a key names another method. An atom's number is its place in the cell, and a bonded neighbour is any atom within about 1.3 times the sum of the covalent radii, which at a saddle can be a mere contact. Energies count from the surface before the step, with any arriving gas far away. An imaginary wavenumber is from DFT's curvature along a direction that the optimiser's model gave, so its size is a lower limit. Stiff vibrations are the harmonic ones above 1300 cm⁻¹, of the atoms around the reacting bonds alone. Bader's charges are left out where their basins were doubtful, and on a slab with covalent bonds between like atoms, where their signs can mislead. Löwdin's are on another scale, and are too positive by the electrons that their orbitals miss, as their mean shows. A slab's gap and edges are those of the whole thin slab at its k-points, surface states and underside included, so they aren't the material's own. Those points omit Γ, so they can overstate even the slab's gap, and serve only to compare states. Where a molecule has no bound empty level, its LUMO is a state of its box. The dipole is the whole cell's, and is positive where its positive end is on top.", "in_order": [{"state": "the surface before the step", "is": "a minimum", "bonded_neighbours_Å": {"Si11": "C12 1.80, Si27 2.35, Si23 2.35", "C12": "Si11 1.80, Si24 1.87, Si28 1.87"}, "loewdin_charges_e": {"Si11": 0.49, "C12": -0.85, "mean of all atoms": 0.04}, "gap_eV": {"r²SCAN+rVV10": 0.55, "HSE06-D3(BJ)": 0.94}, "band_edges_from_the_vacuum_eV": {"r²SCAN+rVV10": {"highest_filled": -5.27, "lowest_empty": -4.72}, "HSE06-D3(BJ)": {"highest_filled": -5.44, "lowest_empty": -4.5}}, "dipole_e_Å": -0.26}, {"state": "the arriving gas", "is": "a molecule of SiH₄", "lengths_Å": {"Si145–H146": 1.48}, "stiff_vibrations_per_cm": [2237, 2242, 2243, 2244], "bonded_neighbours_Å": {"Si145": "H148 1.48, H147 1.48, H146 1.48, H149 1.48", "H146": "Si145 1.48"}, "loewdin_charges_e": {"Si145": 0.56, "H146": -0.08, "mean of all atoms": 0.05}, "homo_lumo_gap_eV": {"r²SCAN+rVV10": 8.81, "HSE06-D3(BJ)": 9.0}}, {"state": "the path's start", "is": "a minimum", "energy_eV": -0.31, "lengths_Å": {"Si145–C12": 3.33, "H146–Si11": 1.91, "Si145–H146": 1.54}, "stiff_vibrations_per_cm": [1896, 2229, 2269, 2283], "bonded_neighbours_Å": {"Si11": "C12 1.82, Si23 2.37, Si27 2.37", "C12": "Si11 1.82, Si28 1.86, Si24 1.86", "Si145": "H148 1.47, H149 1.47, H147 1.48, H146 1.54", "H146": "Si145 1.54"}, "loewdin_charges_e": {"Si11": 0.53, "C12": -0.92, "Si145": 0.66, "H146": -0.09, "mean of all atoms": 0.04}, "gap_eV": {"r²SCAN+rVV10": 0.55, "HSE06-D3(BJ)": 0.94}, "dipole_e_Å": 0.04}, {"state": "the saddle", "is": "a saddle", "energy_eV": -0.23, "lengths_Å": {"Si145–C12": 2.66, "H146–Si11": 1.69, "Si145–H146": 1.6}, "angles_deg": {"H146–Si145–C12": 75, "Si145–H146–Si11": 113}, "imaginary_wavenumber_per_cm": 146, "stiff_vibrations_per_cm": [1368, 1623, 2156, 2221, 2261], "bonded_neighbours_Å": {"Si11": "H146 1.69, C12 1.86, Si27 2.38, Si23 2.38, Si145 2.75", "C12": "Si11 1.86, Si28 1.86, Si24 1.87", "Si145": "H149 1.48, H148 1.48, H147 1.49, H146 1.60, Si11 2.75", "H146": "Si145 1.60, Si11 1.69"}, "loewdin_charges_e": {"Si11": 0.54, "C12": -0.94, "Si145": 0.71, "H146": -0.07, "mean of all atoms": 0.04}, "gap_eV": {"r²SCAN+rVV10": 0.59, "HSE06-D3(BJ)": 0.97}, "dipole_e_Å": -0.09}, {"state": "the path's end", "is": "a minimum", "energy_eV": -2.21, "lengths_Å": {"Si145–C12": 1.9, "H146–Si11": 1.49, "Si145–H146": 3.16}, "stiff_vibrations_per_cm": [2171, 2178, 2180, 2229], "bonded_neighbours_Å": {"Si11": "H146 1.49, C12 2.00, Si23 2.39, Si27 2.39", "C12": "Si145 1.90, Si28 1.95, Si24 1.95, Si11 2.00", "Si145": "H147 1.48, H148 1.49, H149 1.49, C12 1.90", "H146": "Si11 1.49"}, "loewdin_charges_e": {"Si11": 0.42, "C12": -0.89, "Si145": 0.7, "H146": -0.06, "mean of all atoms": 0.04}, "gap_eV": {"r²SCAN+rVV10": 0.61, "HSE06-D3(BJ)": 0.98}, "dipole_e_Å": -0.24}]}, "structures": {"about": "Positions in Å of the reacting groups and the atoms that hold them, with the vacuum along +z. The slab is periodic in its plane, so two bonded atoms may be printed a cell apart. The minima and saddles are r²SCAN+rVV10's.", "the path's start": "Si11 8.87 7.69 14.46; C12 10.69 7.69 14.38; Si23 7.87 5.65 13.78; Si24 11.35 6.06 13.78; Si27 7.87 9.72 13.78; Si28 11.35 9.32 13.78; Si145 9.46 7.69 17.47; H146 8.44 7.69 16.32; H147 8.64 7.69 18.71; H148 10.26 6.46 17.34; H149 10.26 8.92 17.33", "the saddle": "Si11 8.86 7.69 14.52; C12 10.72 7.69 14.44; Si23 7.86 5.66 13.78; Si24 11.36 6.07 13.77; Si27 7.86 9.71 13.78; Si28 11.36 9.31 13.77; Si145 10.03 7.69 17.01; H146 8.65 7.69 16.20; H147 9.28 7.68 18.30; H148 10.74 6.39 16.93; H149 10.74 8.98 16.93", "the path's end": "Si11 8.81 7.69 14.84; C12 10.80 7.69 14.62; Si23 7.88 5.75 13.79; Si24 11.32 6.04 13.71; Si27 7.88 9.62 13.79; Si28 11.32 9.33 13.71; Si145 11.73 7.69 16.28; H146 8.57 7.68 16.30; H147 10.81 7.74 17.44; H148 12.57 6.47 16.38; H149 12.63 8.87 16.34"}, "notes_on_the_results": {"doubts": ["The program warned of the lowest product in HSE06-D3(BJ) (dispersion reference change)."]}, "run_times": ["relaxations with the learned potential PET-MAD and D3(BJ) (144 atoms): 65 s on 8 vCPUs (AMD EPYC).", "r²SCAN+rVV10 relaxation in our DFT code, with the learned potential PET-MAD choosing the steps, 13 runs (144 to 149 atoms): 79 to 269 s each on 16 vCPUs (AMD EPYC).", "r²SCAN+rVV10 single point in our DFT code, with a search for lower electronic states, 16 runs (144 to 149 atoms): 147 to 229 s each on 16 vCPUs (AMD EPYC, Intel Xeon).", "search for the step's paths with the learned potential PET-MAD and D3(BJ), 3 runs (149 to 163 atoms): 809 to 2,142 s each on 16 vCPUs (AMD EPYC, Intel Xeon).", "r²SCAN+rVV10 relaxation of a molecule in our DFT code, with the learned potential PET-MAD choosing the steps (5 atoms): 19 s on 8 vCPUs (AMD EPYC).", "r²SCAN+rVV10 single point of a molecule in our DFT code, with a search for lower electronic states (5 atoms): 20 s on 8 vCPUs (AMD EPYC).", "r²SCAN+rVV10 search for saddles and their ends in our DFT code, with the learned potential PET-MAD choosing the steps (149 atoms): 941 s on 16 vCPUs (Intel Xeon).", "search for the lowest product with the learned potential PET-MAD and D3(BJ) (149 atoms): 315 s on 16 vCPUs (AMD EPYC).", "rev-vdW-DF2 single point in our DFT code, with a search for lower electronic states, 2 runs (144 to 149 atoms): 104 to 163 s each on 16 vCPUs (AMD EPYC, AMD EPYC 9755).", "RPBE single point in our DFT code, with a search for lower electronic states, 2 runs (144 to 149 atoms): 79 to 111 s each on 16 vCPUs (AMD EPYC, AMD EPYC 9755).", "HSE06-D3(BJ) single point in our DFT code, with a search for lower electronic states (149 atoms): 27 s on one H100.", "rev-vdW-DF2 single point of a molecule in our DFT code, with a search for lower electronic states (5 atoms): 10 s on 8 vCPUs (AMD EPYC).", "RPBE single point of a molecule in our DFT code, with a search for lower electronic states (5 atoms): 6 s on 8 vCPUs (AMD EPYC).", "HSE06-D3(BJ) single point of a molecule in our DFT code, with a search for lower electronic states (5 atoms): 15 s on 8 vCPUs (AMD EPYC).", "HSE06-D3(BJ) single point in our DFT code, with a search for lower electronic states (144 atoms): 20 s on one H200.", "rev-vdW-DF2 single points on 3 structures in our DFT code, with a search for lower electronic states (149 atoms): 298 s on 16 vCPUs (AMD EPYC).", "RPBE single points on 3 structures in our DFT code, with a search for lower electronic states (149 atoms): 249 s on 16 vCPUs (AMD EPYC).", "HSE06-D3(BJ) single points on 3 structures in our DFT code, with a search for lower electronic states (149 atoms): 61 s on one H200.", "r²SCAN+rVV10 force constants by finite differences in our DFT code, 4 runs (144 to 149 atoms): 533 to 1,180 s each on 16 vCPUs (AMD EPYC, Intel Xeon).", "r²SCAN+rVV10 force constants by finite differences in our DFT code (5 atoms): 48 s on 8 vCPUs (AMD EPYC)."]}